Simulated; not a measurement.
{"formula": "TaFe3", "space_group": "Fm-3m", "property": "optical response and colour of a metal", "method": {"name": "r²SCAN", "program": "dft", "known_error": "In our tests on 21 metals, its reflectance near 633 nm missed the measured one by 4 percentage points in the median, but by 19 to 28 in copper, TiN and AuAl₂, and in an earlier test by 38 in VN."}, "notes": ["The spectrum is that of independent particles, without local fields or spin–orbit coupling. The free electrons' damping isn't calculated, but taken as 0.1 eV. The transitions between bands are smeared by 0.1 eV, and their lifetimes, which would smooth peaks and dips, are left out.", "A reflectance is a flat surface's at normal incidence, and the colour is that of its mirror reflection in daylight. They and ε are means over polarisations. The film is free-standing and has that mean ε, and the sunlight is AM1.5G. The sphere is far smaller than the wavelength, and a value for a range is a mean over photon energy. The dip is the lowest clear local minimum from 390 to 750 nm, and its place is only rough.", "These are the figures of the magnetic order that is given, and can change much with that order. The plasma energy and colour can be far off if the moments are false.", "The lowest plasmon is taken as the first energy at which ε₁ rises through zero with an ε₂ under 2, or under 5 if that zero is sharp. The strongest peak of energy loss can lie far higher. Over 8 eV ε₁ often grazes zero, so the plasmon can be many eV wide, and another zero could have counted. Its energy hasn't been tested against measurement.", "The remaining notes are on the crystal's structure and ground state.", "r²SCAN puts the magnetic metals Cr, Fe and Co too low in energy beside many of their compounds, so one that has been made can seem unstable, most of all where that element is among its competing phases.", "r²SCAN can give a metal moments that are too large, or that the real one lacks, and can choose the wrong order."], "caution": "The crystal's structure or ground state is in some doubt; see the notes after the results.", "values": {"unscreened_plasma_energy_of_free_electrons_eV": 5.39, "lowest_plasmon_eV": 11.41, "interband_onset_eV": null, "reflectance_percent": {"450 nm": 50, "550 nm": 56, "633 nm": 57, "650 nm": 56}, "permittivity_at_633_nm": {"ε1": 3.7, "ε2": 28}, "dip_in_reflectance": {"wavelength_nm": 400, "reflectance_percent": 45}, "interband_ε2": {"0.5 eV": 52, "0.75 eV": 33, "1 eV": 23, "1.25 eV": 19, "1.5 eV": 19, "2 eV": 27, "3 eV": 15, "5 eV": 13}, "colour_CIELAB": {"L*": 79, "a*": 0, "b*": 5, "C*": 5}, "sunlight_absorbed_by_an_opaque_piece_percent": 42, "daylight_through_a_10_nm_film_percent": 19, "absorption_of_a_small_sphere_in_water_um2_per_um3": {"400 to 700 nm": 13, "700 to 1350 nm": 5.7}, "mean_interband_ε2_from_800_to_2500_nm": 27}, "structure": {"cell": {"a": 5.915}, "sites": [["Ta", "4a", 0, 0, 0], ["Fe", "4b", 0.5, 0.5, 0.5], ["Fe", "8c", 0.25, 0.25, 0.25]], "relaxed_in": "r²SCAN", "starting_structure": "a calculated one from the Open Quantum Materials Database"}, "ground_state": {"method": "r²SCAN", "program": "dft", "energy_above_hull_meV_per_atom": 48, "magnetic_order": "ferrimagnetic"}, "notes_on_the_results": {"notes": ["The mean ε₁ first rises through zero at 1.34 eV, but with an ε₂ of 19 that is too damped to count as a plasmon. The lowest zero that is sharp, or has little loss, is the plasmon at 11.41 eV.", "Up to 8 eV, the mean ε₂ of the transitions between bands has local peaks of 27 at 1.9 eV and 21 at 4.6 eV. It is already over 1 at 0.3 eV, the lowest energy that is looked at, so no onset is given. A clear window, in which it stays under 1 just above the plasmon, is looked for only where the plasmon lies under 5 eV.", "Between 0.5 and 5 eV, a small sphere of it in water absorbs with its most prominent peak at 1.37 eV, where its cross-section for each volume is 7.3 μm² per μm³ and ε is 1.2 + 19i. By 5 eV that cross-section has risen further, to 30. The sphere's plasmon needs ε₁ near −3.5 and a small ε₂.", "The remaining notes are on the crystal's structure and ground state.", "Another structure of this formula, one built by analogy with a form of Ta₃MnFe₈, in space group R3m, lies 47 meV per atom below the crystal."]}, "run_times": {"this_property": ["r²SCAN single point with independent-particle optics (4 atoms, 16×16×16 k-mesh, 73 bands, k·p interpolation between the k-points, spin-polarised): 48 s on 4 vCPUs (AMD EPYC)."]}}